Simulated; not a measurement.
{"formula": "Hf2Rh5AlB2", "space_group": "P4/mbm", "property": "electric field gradients and quadrupole couplings", "method": {"name": "r²SCAN", "program": "dft", "known_error": "In our tests on 74 crystals, 83 quadrupole couplings of various elements lay typically 10% from the measured ones, and within 25% four times in five, though small ones can be far off."}, "notes": ["The gradients are for atoms at rest. Vzz is the tensor's principal value of largest size. A coupling is the size of eQVzz/h, for the isotope's tabulated quadrupole moment Q (Stone, IAEA, INDC(NDS)-0833, 2021). A site's number counts its element's sites in the structure's order.", "Spin–orbit coupling is left out, which can move the gradients at and beside Hf. In our tests it moved some heavy elements' by next to nothing, and Bi's in Bi₂Se₃ by over half."], "caution": "Some of these results are doubtful; see the notes after them.", "values": {"sites": {"Hf": {"Vzz_1e21_V_per_m2": -8.12, "asymmetry": 0.9, "isotope": "177Hf", "quadrupole_coupling_size_MHz": 662, "highest_NQR_line_MHz": 130}, "Rh1": {"Vzz_1e21_V_per_m2": -5.73, "asymmetry": 0.0}, "Rh2": {"Vzz_1e21_V_per_m2": -3.39, "asymmetry": 0.69}, "Al": {"Vzz_1e21_V_per_m2": 0.51, "asymmetry": 0.0, "Vzz_axis": "along c", "isotope": "27Al", "quadrupole_coupling_size_MHz": 1.82, "highest_NQR_line_MHz": 0.546}, "B": {"Vzz_1e21_V_per_m2": -0.4, "asymmetry": 0.15, "isotope": "11B", "quadrupole_coupling_size_MHz": 0.396, "highest_NQR_line_MHz": 0.199}}}, "structure": {"cell": {"a": 9.128, "c": 3.19}, "sites": [["Hf", "4g", 0.176, 0.676, 0], ["Rh", "2c", 0, 0.5, 0.5], ["Rh", "8j", 0.0706, 0.2167, 0.5], ["Al", "2a", 0, 0, 0], ["B", "4g", 0.377, 0.877, 0]], "relaxed_in": "r²SCAN", "starting_structure": "a guess, made by putting other elements into a known structure and scaling its cell"}, "ground_state": {"method": "r²SCAN", "program": "dft", "energy_above_hull_meV_per_atom": 51, "magnetic_order": "none"}, "notes_on_the_results": {"notes": ["By Löwdin's projections, Al's p orbital along the axis of Vzz holds 0.73 electrons, and the two across it 0.83 each on average. These counts move charge from anions to cations, so they compare only between sites with like neighbours, and to about 0.03 electron. In our tests an imbalance of under 0.2 electron followed the gradient poorly.", "At Hf, Rh1, Rh2 and B, a coarser mesh of k-points may change the gradient by up to a quarter, or by 0.04 × 10²¹ V/m² where it is small.", "Where the asymmetry is near 1, Vzz's sign and axis say little."]}, "run_times": {"this_property": ["r²SCAN single point with electric field gradients, 2 runs (20 atoms): 11 s (700 k-points) and 20 s (324 k-points) on 16 vCPUs.", "r²SCAN single point (20 atoms, 324 k-points): 41 s on 16 vCPUs (Intel Xeon).", "Together these used 19 vCPU-minutes."]}}